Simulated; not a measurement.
{"formula": "Cs2TlPu3O12", "space_group": "C2/m", "property": "relaxed structure and formation energy", "method": {"name": "r²SCAN+U (U = 1 eV on Pu)", "program": "dft", "known_error": "On 18 oxides and halides of Np and Pu in our tests, each left out of the fit of its elements' energies, it missed measured formation enthalpies by 0.04 eV per atom on average, but, partly against estimated enthalpies, it put some halides 0.05 to 0.27 too low."}, "notes": ["A learned potential took the relaxation's first steps, and DFT finished it. No distortion of lower symmetry was looked for, except any that an order of spins or orbitals brings, so the crystal may be unstable against one.", "The values with spin–orbit coupling rest on a further run, with no atom moved and the spins started along c. All the others leave it out.", "The hull is built from a list of measured and predicted phases of these elements, in the same method. Most of those were relaxed by a learned potential and then loosely by DFT, which in a few left the potential's cell as it was.", "The energies of the metals with a U, and of O₂, F₂ and Cl₂, each have a shift that is fitted to measured formation enthalpies.", "The density takes Pu's mass number as 244.", "A label such as Pu1 counts that element's sites, in the structure's order.", "The formation energy is relative to bcc Cs, hcp Tl, Pu's fitted energy and O₂'s fitted energy.", "Our list of phases has no other structure of this formula, so none was compared.", "The moments on plutonium are the spins alone, without the orbital moment, which opposes the spin and is usually as large or larger. The real moments on plutonium, and their order, may be quite different, or they may vanish.", "Plutonium has no stable isotope, so this crystal is radioactive.", "The formation energy isn't corrected for spin–orbit coupling.", "In our tests on NpO₂ and PuO₂, the gap in r²SCAN+U was 0.9 to 1.4 eV too narrow (against the measured gaps in McCleskey et al., J. Appl. Phys. 113, 013515, 2013).", "r²SCAN+U can choose the wrong magnetic order, or give one to a crystal that really has none.", "With a U, an order of the f orbitals can distort a crystal far more than it really does."], "caution": "Some of these results are doubtful; see the notes after them.", "structure": {"cell": {"a": 12.531, "b": 7.957, "c": 7.736, "beta": 122.46}, "sites": [["Cs", "4i", 0.367, 0, 0.6133], ["Tl", "2a", 0, 0, 0], ["Pu", "2c", 0, 0, 0.5], ["Pu", "4e", 0.25, 0.25, 0], ["O", "4i", 0.0724, 0, 0.3003], ["O", "4i", 0.2313, 0, 0.0889], ["O", "8j", 0.1111, 0.311, 0.9957], ["O", "8j", 0.1231, 0.1713, 0.6577]], "relaxed_in": "r²SCAN+U (U = 1 eV on Pu)", "before_relaxation": {"source": "a calculated one from the Alexandria database", "space_group": "R-3m", "cell": {"a": 7.97, "c": 18.829}, "sites": [["Cs", "6c", 0, 0, 0.3795], ["Tl", "3a", 0, 0, 0], ["Pu", "9d", 0.5, 0, 0.5], ["O", "18h", 0.1268, 0.8732, 0.1812], ["O", "18h", 0.1397, 0.8603, 0.9343]]}}, "values": {"formation_energy_eV_per_atom": -2.247, "energy_above_hull_meV_per_atom": 44, "band_gap_eV": 0.9, "gap_is_direct": false, "least_direct_gap_eV": 0.94, "density_g_per_cm3": 7.12, "volume_Å3_per_atom": 18.08, "magnetic_order": "ferromagnetic", "kind_of_order_is_decided_in_this_method": false, "net_moment_μB_per_formula_unit": 5.0, "band_gap_with_spin_orbit_eV": 0.83, "dimensions_of_bonding": 3, "is_polar": false, "nearest_neighbours_Å": {"Pu–O": 1.79, "Tl–O": 1.99, "Cs–O": 3.15}, "neighbours": {"Cs": "10 O at 3.15 to 3.53 Å [4 more O at 4.01 to 4.04 Å]", "Tl": "8 O (2 at 1.99, 2 at 2.59 and 4 at 2.85 Å, the nearest two 180° apart)", "Pu1": "6 O (4 at 1.93 and 2 at 2.17 Å) [PuO₆ octahedron, uneven bonds]", "Pu2": "6 O (2 at 1.79, 2 at 2.16 and 2 at 2.33 Å, the nearest two 180° apart) [PuO₆ octahedron, uneven bonds]", "O1": "1 Tl at 1.99 Å, 1 Pu at 2.17 Å and 1 Cs at 3.15 Å", "O2": "2 Pu at 2.16 Å (134° apart), 1 Tl at 2.59 Å and 1 Cs at 3.46 Å", "O3": "1 Pu at 1.79 Å, 1 Tl at 2.85 Å and 2 Cs at 3.26 Å", "O4": "2 Pu at 1.93 and 2.33 Å (138° apart) and 2 Cs at 3.40 and 3.53 Å"}, "shortest_distances_of_other_pairs_Å": {"Tl–Pu": 3.71, "Pu–Pu": 3.97}, "lowest_mixture_of_other_formulas": [{"formula": "CsPuO4", "space_group": "P2_1/c", "share_of_atoms": 0.667, "formation_energy_eV_per_atom": -2.352, "structure_is_by_analogy": true}, {"formula": "PuO2", "space_group": "Fm-3m", "share_of_atoms": 0.167, "formation_energy_eV_per_atom": -3.613, "structure_is_from": "the Materials Project"}, {"formula": "Tl2O3", "space_group": "Ia-3", "share_of_atoms": 0.139, "formation_energy_eV_per_atom": -0.872, "structure_is_from": "the Materials Project"}, {"formula": "O2", "share_of_atoms": 0.028}], "energy_above_that_mixture_meV_per_atom": 44}, "notes_on_the_results": {"notes": ["The crystal's relaxation moved far from the starting structure.", "The crystal's relaxation began in space group R-3m with 18 atoms in the primitive cell, and didn't keep that symmetry.", "Through its 8 O, Tl shares edges with 4 Pu, and corners with 2 Pu. Through its 6 O, Pu1 shares corners with 2 Tl and 4 Pu (Pu–O–Pu 138°). Through its 6 O, Pu2 shares edges with 2 Tl, and corners with 4 Pu (Pu–O–Pu 134 to 138°). That count leaves out Cs.", "The magnetic order is undecided, since the lowest states are too close to rank with confidence.", "The gap depends on the order: in r²SCAN+U and on the same k-points, another state, with opposed spins and no net moment, has a gap that is 0.19 eV wider.", "Occupations of the f shells' natural orbitals, out of 1 for each spin, with U = 1 eV on Pu: Pu2, majority 0.99, 0.98, 0.66, 0.35, 0.30, 0.19, 0.12 and minority 0.57, 0.25, 0.23, 0.13, 0.11, 0.06, 0.00; Pu1, majority 0.99, 0.56 × 2, 0.37, 0.26, 0.23, 0.21 and minority 0.42 × 2, 0.24, 0.22, 0.20, 0.19, 0.00. These 5f orbitals are found without spin–orbit coupling, which would mix them, so the real states are combinations of them.", "The electrons with a U may settle in several states, and this is the lowest that a search found in this cell. The orbitals with a U have less symmetry than the starting structure, and the atoms were free to follow.", "The band gap is indirect, from the zone-boundary point k = (1, 0, 0) to the zone-boundary point k = (1, 0, −0.5). Both edges of the gap belong to the majority spin. The least direct gap within one spin lies at the zone-boundary point k = (1, 0, −0.5). Here k is in the reciprocal axes of the conventional cell.", "Spin–orbit coupling changes the gap by at most a third, and on average narrows the direct gaps by under a third of the least one, so the bands are taken not to be inverted by it."]}, "run_times": {"relaxation_and_ground_state": ["The learned potential PET-OMat, first guess at the structure, which DFT may not use (18 atoms): 10 s on 4 vCPUs (Intel Xeon).", "r²SCAN+U single point, 8 runs (18 atoms): from 27 s (24 k-points, spin-polarised, light settings) to 9.6 min (3×3×3 k-mesh, spin-polarised) on 4 vCPUs (Intel Xeon), summing to 22 min.", "r²SCAN+U single point, 18 runs (spin-polarised): from 13 s (18 atoms, 48 k-points, light settings) to 3.0 min (36 atoms, 72 k-points) on 16 vCPUs, summing to 23 min.", "r²SCAN+U search for the lowest filling of the orbitals, 3 runs (18 atoms, 2×2×2 k-mesh, spin-polarised, light settings): 34 s to 9.3 min each on 4 vCPUs (Intel Xeon), summing to 18 min.", "r²SCAN+U relaxation, 2 runs (18 atoms, spin-polarised, 21 steps): 14 min (4×4×4 k-mesh) and 52 min (60 k-points) on 16 vCPUs (Intel Xeon).", "r²SCAN+U relaxation, with its SCF unconverged (18 atoms, 60 k-points, spin-polarised, 5 steps): 9.0 min on 16 vCPUs (Intel Xeon).", "r²SCAN+U single point with band energies, 4 runs (18 atoms, spin-polarised): from 41 s (48 k-points, bands at 14 k-points) to 71 s (144 k-points, bands at 27 k-points) on 16 vCPUs (Intel Xeon), summing to 3.8 min.", "r²SCAN+U+SOC single point with band energies, 2 runs (18 atoms, 48 k-points): 5.4 min (bands at 14 k-points) and 22 min (with a search for the band edges over many further k-points) on 16 vCPUs (Intel Xeon).", "Together these used 37 vCPU-hours."]}}